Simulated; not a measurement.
{"property": "hyperfine couplings of a paramagnetic defect, as ESR and ENDOR would see them", "host": "hexagonal La₂O₃", "formula": "La2O3", "defect": "Sc on a site of La", "symbol": "Sc_La", "charge": 1, "spin_S": "1/2", "method": "Every coupling is calculated by DFT, and not measured, in the plane-wave PAW program VASP 6.6.1 (a patched build), with the tensors as in Szász, Hornos, Marsman and Gali (Phys. Rev. B 88, 075202). Each is under its method's name: the screened hybrid HSE06; DD-PBE0, an unscreened hybrid with a share of 1/ε∞ = 0.225 of exact exchange (with ε∞ from r²SCAN in our DFT code); the meta-GGA r²SCAN; or the GGA PBEsol. With less exact exchange a trapped carrier tends to spread further. The cell has 120 sites, on r²SCAN's lattice from our DFT code, with the Γ point alone, a cutoff of 400 eV and the PAW files La_GW, O and Sc_sv. The starting structure and the spin came from an earlier search over sites, shapes and spins, in r²SCAN and HSE06 in our DFT code. HSE06 relaxed it at that spin, aiming at forces under 0.05 eV/Å. Each method was then made self-consistent at that one structure and spin, from HSE06's orbitals. The contact term includes VASP's perturbative term for the core's polarisation at O and Sc, which VASP finds with a GGA's potential in every method. It leaves out the frozen core's polarisation at La. No quadrupole coupling is given for La, as the field gradient there depends too much on the PAW file or on spin–orbit coupling. The calculation is scalar-relativistic, with no spin–orbit coupling, and so has no g shift and no orbital term. It has no vibrations either. Nuclear spins, moments and abundances are from EasySpin's table, after Stone (IAEA INDC(NDS)-0658 and 0650).", "lab_check": "For nuclei other than transition-metal guests' own, the method passed its check against 73 measured couplings of 45 centres: HSE06's median error in a coupling's size was 7%, with 65 within 30%. DD-PBE0's was 7%, r²SCAN's 10% and PBEsol's 19%. HSE06's median error in 16 measured quadrupole couplings' sizes was 8%, and 58 of 71 centres had the point group of their source's model. Signs weren't checked, and many of the measured values were read from abstracts or from others' tables. Another 8 measured centres have no finished calculation.", "known_error": "In tests in HSE06 on a few centres, the largest coupling of the atom with the most spin changed by up to 7% in a cell twice as large (5 centres, in SiC, AlN, Si₃N₄ and HfO₂), by up to 3% with a higher cutoff and finer grids (9 centres), and by under 1% when relaxed further (10). In the first two of those tests, weaker couplings changed by up to 11% and 6%. All of those were at the Γ point. For five more centres in smaller cells of InGaZnO₄, In₂O₃ and ZnO, three of them at a mean-value point, the higher cutoff and finer grids changed none by over 4%. In narrower gaps the spin reaches further, and the errors are larger: for Se⁺ in Si, in PBEsol, 512 sites on a mesh changed the nearest Si's coupling by about 20%, and a weaker one by over a factor of two. Each PAW file was tested on a few small radicals or free ions, against all-electron X2C in PySCF in the same functional, with the coupling's operator by our own code. Each isotope below has VASP's error in a for the worst test with s-like spin, and for the worst with pure p or d spin, whose a comes from polarisation alone, where there was such a test. Those errors are percentages of the all-electron HSE06 value, and a positive one lies on the side away from zero. With p or d spin, much of r²SCAN's and PBEsol's difference from HSE06 in a is this error in the core's treatment, so b and the atoms' spins compare the functionals more fairly. The field gradients weren't tested in that way. Quadrupole couplings of B, Zn, Ga, Ge and In may be somewhat off. Searching 47 defects again, with three times the random moves, found a state that was over 0.1 eV lower at 5 of their 154 stable charges (3%), all in oxides.", "definitions": "Couplings are for H = S·A·I, with the state's whole spin S, and include the sign of the isotope's magnetic moment. The isotropic part a is the contact term. The axial part b is half of the dipolar principal value of largest size, so an axial tensor has a + 2b along its axis and a − b across it. At g = 2, 28.0 MHz splits a line by 1 mT. Vzz is the electric field gradient's principal value of largest size, and η is |Vxx − Vyy|/|Vzz|. In the methods other than HSE06, b and Vzz are from the principal values whose axes lie nearest to HSE06's. An atom's spin is the net spin, in electrons, of all the space that is nearer to it than to any other atom, so a vacancy's is shared among its neighbours. The parts by angular momentum are those within its PAW sphere, which misses much of a diffuse orbital and can take in some of a neighbour's. Places are in Å from the defect's middle. They and the axes are in the Cartesian frame of the primitive cell below. A small v is a vacancy.", "structure_in_HSE06": {"in_words": "One Sc lies 0.52 Å from a 7-fold site of La, with 4 O at 1.99 to 2.02 Å.", "atoms_as_element_x_y_z_spin": ["Sc 0.00 0.00 0.00 -0.01", "O 0.00 0.02 -1.99 0.00", "O 1.70 1.07 -0.03 0.04", "O -1.70 1.08 -0.02 0.04", "O 0.00 -2.02 -0.10 0.00", "O 0.00 2.36 2.08 0.87", "O 2.18 -1.20 2.15 0.00", "O -2.18 -1.20 2.15 0.00", "La 0.00 -2.27 -2.65 0.00", "La 1.98 1.18 -2.63 0.00", "La -1.98 1.18 -2.63 0.00"]}, "spin_on_all_atoms_by_element": {"HSE06": {"La": -0.01, "O": 1.02, "Sc": -0.01}, "DD-PBE0": {"La": -0.01, "O": 1.02, "Sc": -0.01}, "r²SCAN": {"La": -0.02, "O": 1.03, "Sc": -0.01}, "PBEsol": {"La": -0.01, "O": 1.02, "Sc": -0.01}}, "isotopes": {"⁴⁵Sc": {"I": "7/2", "γ/2π_MHz/T": 10.359, "Q_barn": -0.22, "natural_abundance_percent": 100.0, "tests_on_radicals": {"with pure d spin": {"all_electron_a_in_HSE06_MHz": -230, "VASP's_error_percent": {"HSE06": 3, "r²SCAN": -24, "PBEsol": 4}}, "with s-like spin": {"all_electron_a_in_HSE06_MHz": 1569, "VASP's_error_percent": {"HSE06": -4, "r²SCAN": 1, "PBEsol": -4}}, "VASP's_error_in_b_in_HSE06_percent": 13}}, "¹⁷O": {"I": "5/2", "γ/2π_MHz/T": -5.774, "Q_barn": -0.0256, "natural_abundance_percent": 0.038, "tests_on_radicals": {"with s-like spin": {"all_electron_a_in_HSE06_MHz": -275, "VASP's_error_percent": {"HSE06": 3, "r²SCAN": 15, "PBEsol": 6}}, "with pure p spin": {"all_electron_a_in_HSE06_MHz": -58.8, "VASP's_error_percent": {"HSE06": 5, "r²SCAN": 69, "PBEsol": 19}}, "VASP's_error_in_b_in_HSE06_percent": 2}}, "¹³⁹La": {"I": "7/2", "γ/2π_MHz/T": 6.061, "Q_barn": 0.2, "natural_abundance_percent": 99.91, "tests_on_radicals": {"with pure d spin": "none", "with s-like spin": {"all_electron_a_in_HSE06_MHz": 2920, "VASP's_error_percent": {"HSE06": -8, "r²SCAN": -11, "PBEsol": -17}}, "VASP's_error_in_b_in_HSE06_percent": -2}}}, "about_the_shells": "No symmetry was imposed on the runs. The approximate point group has those of the crystal's operations that keep the nearby atoms within 0.07 Å (0.2 Å in a flexible network, if its bonds match), and the main spins and their couplings within 15%, in HSE06 or on a mesh if one was run. Spins and tensors are averaged over it, since the supercell and its k-point often have less symmetry than the defect. Where they split like nuclei by more than that, the group found is too low. A shell is the nuclei of one element that lie about as far from the defect's middle and whose principal values match within about 5% of the largest, by symmetry or by chance. Its values are their mean, and its place, neighbours and axis are those of one of them. Only the defect's own atoms, those with the most spin and the most strongly coupled are given, and none that lies nearly as close to the defect's image in the next cell. The values are for one frozen structure, whose spin can be gathered on fewer atoms than ESR finds. A real centre that hops or tunnels between like distortions shows their average, and one on another of the host's sites may differ.", "approximate_point_group": "Cs", "shells": [{"nucleus": "⁴⁵Sc", "count": 1, "role": "the defect's own", "place_Å": "0.00 0.00 0.00", "from_the_nearest_atom_with_the_most_spin_Å": 3.15, "neighbours": "4 O at 1.99 to 2.02 Å", "spin_on_each_atom": {"HSE06": -0.008, "DD-PBE0": -0.009, "r²SCAN": -0.011, "PBEsol": -0.008}, "spin_in_its_sphere_in_HSE06": {"s": -0.001, "p": -0.001, "d": -0.007}, "isotropic_a_MHz": {"HSE06": -8.63, "DD-PBE0": -8.44, "r²SCAN": -8.72, "PBEsol": -3.05}, "core's_part_of_a_in_HSE06_MHz": 0.92, "axial_b_MHz": {"HSE06": -0.39, "DD-PBE0": -0.43, "r²SCAN": -0.59, "PBEsol": -0.47}, "principal_values_in_HSE06_MHz": [-9.42, -8.61, -7.87], "quadrupole_coupling_eQVzz/h_MHz": {"HSE06": -31.9, "DD-PBE0": -31.8, "r²SCAN": -31.7, "PBEsol": -29.4}, "η_in_HSE06": 0.3}, {"nucleus": "¹⁷O", "count": 1, "role": "the one with the most spin in HSE06", "place_Å": "0.00 2.36 2.08", "neighbours": "5 La at 2.74 to 2.80 Å and 6 O at 3.00 to 3.13 Å", "spin_on_each_atom": {"HSE06": 0.866, "DD-PBE0": 0.854, "r²SCAN": 0.752, "PBEsol": 0.538}, "spin_in_its_sphere_in_HSE06": {"s": 0.011, "p": 0.678}, "isotropic_a_MHz": {"HSE06": -38.6, "DD-PBE0": -37.3, "r²SCAN": -82.3, "PBEsol": -19.5}, "core's_part_of_a_in_HSE06_MHz": 106, "axial_b_MHz": {"HSE06": -123, "DD-PBE0": -122, "r²SCAN": -109, "PBEsol": -75.2}, "principal_values_in_HSE06_MHz": [-284, 84.4, 83.9], "axis_of_b_in_HSE06": "0.00 0.54 0.84", "quadrupole_coupling_eQVzz/h_MHz": {"HSE06": -15.8, "DD-PBE0": -15.6, "r²SCAN": -13.7, "PBEsol": -9.19}, "η_in_HSE06": 0.0}, {"nucleus": "¹³⁹La", "count": 1, "place_Å": "0.00 4.66 3.56", "from_the_nearest_atom_with_the_most_spin_Å": 2.74, "neighbours": "7 O at 2.30 to 2.74 Å", "spin_on_each_atom": {"HSE06": 0.008, "DD-PBE0": 0.008, "r²SCAN": 0.007, "PBEsol": 0.007}, "spin_in_its_sphere_in_HSE06": {"s": 0.001, "p": 0.007, "d": -0.002, "f": 0.002}, "isotropic_a_MHz": {"HSE06": -13.8, "DD-PBE0": -16.1, "r²SCAN": -11.0, "PBEsol": -21.4}, "axial_b_MHz": {"HSE06": 19.7, "DD-PBE0": 19.7, "r²SCAN": 20.2, "PBEsol": 16.3}, "principal_values_in_HSE06_MHz": [-33.6, -33.3, 25.7], "axis_of_b_in_HSE06": "0.00 0.84 0.55"}, {"nucleus": "¹⁷O", "count": 2, "place_Å": "1.70 1.07 -0.03", "from_the_nearest_atom_with_the_most_spin_Å": 3.01, "neighbours": "1 Sc at 2.01 Å and 3 La at 2.45 to 2.62 Å", "spin_on_each_atom": {"HSE06": 0.042, "DD-PBE0": 0.045, "r²SCAN": 0.062, "PBEsol": 0.071}, "spin_in_its_sphere_in_HSE06": {"s": 0.001, "p": 0.04}, "isotropic_a_MHz": {"HSE06": -5.72, "DD-PBE0": -5.51, "r²SCAN": -9.08, "PBEsol": -3.72}, "core's_part_of_a_in_HSE06_MHz": 6.43, "axial_b_MHz": {"HSE06": -7.53, "DD-PBE0": -7.95, "r²SCAN": -10.4, "PBEsol": -10.9}, "principal_values_in_HSE06_MHz": [-20.8, 1.9, 1.71], "axis_of_b_in_HSE06": "-0.61 0.35 0.71", "quadrupole_coupling_eQVzz/h_MHz": {"HSE06": -1.19, "DD-PBE0": -1.23, "r²SCAN": -1.44, "PBEsol": -1.5}, "η_in_HSE06": 0.16}, {"nucleus": "¹³⁹La", "count": 2, "place_Å": "2.00 3.45 0.50", "from_the_nearest_atom_with_the_most_spin_Å": 2.77, "neighbours": "7 O at 2.33 to 2.77 Å", "spin_on_each_atom": {"HSE06": -0.005, "DD-PBE0": -0.005, "r²SCAN": -0.006, "PBEsol": -0.005}, "spin_in_its_sphere_in_HSE06": {"p": -0.001, "d": -0.002}, "isotropic_a_MHz": {"HSE06": -14.9, "DD-PBE0": -14.8, "r²SCAN": -16.3, "PBEsol": -11.6}, "axial_b_MHz": {"HSE06": -0.81, "DD-PBE0": -0.8, "r²SCAN": -1.03, "PBEsol": -0.9}, "principal_values_in_HSE06_MHz": [-16.5, -14.4, -13.8], "axis_of_b_in_HSE06": "-0.46 -0.23 0.86"}, {"nucleus": "¹³⁹La", "count": 2, "place_Å": "2.01 1.07 3.53", "from_the_nearest_atom_with_the_most_spin_Å": 2.8, "neighbours": "7 O at 2.34 to 2.80 Å", "spin_on_each_atom": {"HSE06": -0.005, "DD-PBE0": -0.005, "r²SCAN": -0.006, "PBEsol": -0.005}, "spin_in_its_sphere_in_HSE06": {"p": -0.001, "d": -0.002}, "isotropic_a_MHz": {"HSE06": -12.2, "DD-PBE0": -12.0, "r²SCAN": -12.9, "PBEsol": -8.54}, "axial_b_MHz": {"HSE06": -0.85, "DD-PBE0": -0.85, "r²SCAN": -1.08, "PBEsol": -0.69}, "principal_values_in_HSE06_MHz": [-14.0, -12.0, -10.7], "axis_of_b_in_HSE06": "0.56 -0.43 0.71"}, {"nucleus": "¹⁷O", "count": 2, "place_Å": "1.92 3.39 4.15", "from_the_nearest_atom_with_the_most_spin_Å": 3.0, "neighbours": "4 La at 2.38 to 2.46 Å", "spin_on_each_atom": {"HSE06": 0.019, "DD-PBE0": 0.021, "r²SCAN": 0.03, "PBEsol": 0.044}, "spin_in_its_sphere_in_HSE06": {"p": 0.018}, "isotropic_a_MHz": {"HSE06": -2.32, "DD-PBE0": -2.23, "r²SCAN": -4.12, "PBEsol": -2.0}, "core's_part_of_a_in_HSE06_MHz": 2.98, "axial_b_MHz": {"HSE06": -3.69, "DD-PBE0": -3.92, "r²SCAN": -5.35, "PBEsol": -6.91}, "principal_values_in_HSE06_MHz": [-9.7, 1.4, 1.34], "axis_of_b_in_HSE06": "0.56 0.50 0.66", "quadrupole_coupling_eQVzz/h_MHz": {"HSE06": -0.7, "DD-PBE0": -0.72, "r²SCAN": -0.82, "PBEsol": -1.04}, "η_in_HSE06": 0.27}, {"nucleus": "¹³⁹La", "count": 2, "place_Å": "-1.98 1.18 -2.63", "from_the_nearest_atom_with_the_most_spin_Å": 5.25, "neighbours": "7 O at 2.33 to 2.71 Å", "spin_on_each_atom": {"HSE06": 0.0, "DD-PBE0": 0.0, "r²SCAN": 0.0, "PBEsol": 0.001}, "isotropic_a_MHz": {"HSE06": 2.1, "DD-PBE0": 2.23, "r²SCAN": 1.12, "PBEsol": -3.55}, "axial_b_MHz": {"HSE06": 0.93, "DD-PBE0": 1.0, "r²SCAN": 1.79, "PBEsol": 3.13}, "principal_values_in_HSE06_MHz": [3.95, 1.22, 1.12], "axis_of_b_in_HSE06": "0.29 -0.06 0.96"}], "agreement_between_methods": {"about": "Each is against HSE06. The overlap is 1 − Σ|s − s′|/Σ(|s| + |s′|) over all atoms, and is 1 where their spins are the same. The counts and the mean are over the shells above that have a principal value of 5 MHz or more in HSE06, and the mean is of the changes' sizes, in the principal value whose axis lies nearest to that of HSE06's largest. DD-PBE0 has nearly HSE06's share of exact exchange in this host, so their agreement is little test.", "DD-PBE0": {"overlap_of_the_atoms'_spins": 0.99, "shells_with_the_same_sign_of_a": "7 of 7", "same_strongest_shell": true, "mean_change_in_the_largest_principal_value_percent": 3}, "r²SCAN": {"overlap_of_the_atoms'_spins": 0.89, "shells_with_the_same_sign_of_a": "7 of 7", "same_strongest_shell": true, "mean_change_in_the_largest_principal_value_percent": 19}, "PBEsol": {"overlap_of_the_atoms'_spins": 0.68, "shells_with_the_same_sign_of_a": "7 of 7", "same_strongest_shell": true, "mean_change_in_the_largest_principal_value_percent": 35}}, "host_crystal": {"space_group": "P-3m1", "primitive_cell_Å": ["3.9352 0.0000 0.0000", "-1.9676 3.4080 0.0000", "0.0000 0.0000 6.1270"], "supercell_matrix": [[2, 4, 0], [2, -2, 0], [-1, -2, -2]], "nearest_image_Å": 13.6}, "run_times": ["a rough start in PBEsol or PBEsol+U, an HSE06 relaxation, and the couplings in HSE06 and then in the three other methods, in VASP (120 atoms): 8,798 s on 16 vCPUs (AMD EPYC)."]}